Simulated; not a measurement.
{"series": "Loss of N2 from M(CO)5(N2) as a neutral molecule, in the gas", "what_changes": "the central atom, M", "about": "These values are gathered from the members' own records, and the series may have further members that aren't given here. A pair of members is compared in the methods that have both. The methods disagree on it if two put it in opposite orders, each by more than any stated margin, and it's otherwise too close to tell if one is within that margin. Signs are counted likewise. A percentage is null where the mean size is within the margin. Agreement between methods doesn't show that they're right.", "quantities": [{"quantity": "the reaction's enthalpy at 298 K, in kJ/mol", "methods_and_checks": ["Single points, in Gaussian bases, on PBE0-D3(BJ) structures, with shared vibrational and spin–orbit terms. CCSD(T) is in a triple-zeta basis, with MP2's correction to quadruple zeta. A member may never have been made. The check that follows covers only the members that are marked as within it. On 25 measured binding enthalpies of neutral ligands (mostly CO on transition metals, and amines and ethers on group 13), ωB97M-V is off by a mean of 13 kJ/mol (12%), and misses the marks that were set beforehand."], "members": [{"member": "Cr(CO)5(N2)", "note": "It's within the check.", "ωB97M-V": 78.9, "PBE0-D3(BJ)": 93.9, "r²SCAN-D4": 100.2, "ωB97M(2)": 100.4, "CCSD(T)": 91.9}, {"member": "Mo(CO)5(N2)", "note": "It's within the check.", "ωB97M-V": 76.2, "PBE0-D3(BJ)": 86.9, "r²SCAN-D4": 90.7, "ωB97M(2)": 86.8, "CCSD(T)": 81.1}, {"member": "W(CO)5(N2)", "note": "It's within the check.", "ωB97M-V": 92.7, "PBE0-D3(BJ)": 104.8, "r²SCAN-D4": 109.1, "ωB97M(2)": 103.0, "CCSD(T)": 94.7}], "agreement": {"margin": 4.0, "all methods": {"on_each_member's_sign": {"agree": 3, "disagree": 0}, "on_each_pair's_order": {"agree": 1, "disagree": 0, "too_close_to_tell": 2}}, "PBE0-D3(BJ) against ωB97M-V": {"on_each_member's_sign": {"agree": 3, "disagree": 0}, "on_each_pair's_order": {"agree": 2, "disagree": 0, "too_close_to_tell": 1}, "mean_difference": 12.6, "mean_absolute_difference_as_percent_of_the_mean_size": 15.3, "mean_absolute_difference_in_changes_between_members_as_percent_of_their_mean_size": 26.1}, "r²SCAN-D4 against ωB97M-V": {"on_each_member's_sign": {"agree": 3, "disagree": 0}, "on_each_pair's_order": {"agree": 2, "disagree": 0, "too_close_to_tell": 1}, "mean_difference": 17.4, "mean_absolute_difference_as_percent_of_the_mean_size": 21.1, "mean_absolute_difference_in_changes_between_members_as_percent_of_their_mean_size": 41.2}, "ωB97M(2) against ωB97M-V": {"on_each_member's_sign": {"agree": 3, "disagree": 0}, "on_each_pair's_order": {"agree": 1, "disagree": 0, "too_close_to_tell": 2}, "mean_difference": 14.1, "mean_absolute_difference_as_percent_of_the_mean_size": 17.1, "mean_absolute_difference_in_changes_between_members_as_percent_of_their_mean_size": 67.9}, "CCSD(T) against ωB97M-V": {"on_each_member's_sign": {"agree": 3, "disagree": 0}, "on_each_pair's_order": {"agree": 1, "disagree": 0, "too_close_to_tell": 2}, "mean_difference": 6.63, "mean_absolute_difference_as_percent_of_the_mean_size": 8.0, "mean_absolute_difference_in_changes_between_members_as_percent_of_their_mean_size": 66.7}}}, {"quantity": "the length of the bond that breaks, in Å", "methods_and_checks": ["Relaxed in PBE0-D3(BJ), in the DFT code. On 33 measured gas-phase bond lengths, PBE0-D3(BJ) is off by a mean of 0.009 Å (0.5%), and passes the marks that were set beforehand."], "members": [{"member": "Cr(CO)5(N2)", "PBE0-D3(BJ)": 1.973}, {"member": "Mo(CO)5(N2)", "PBE0-D3(BJ)": 2.138}, {"member": "W(CO)5(N2)", "PBE0-D3(BJ)": 2.115}]}]}